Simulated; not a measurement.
{"series": "A film of a tetragonal (P4mm) perovskite-type crystal (001), 17 cation planes thick, ending in BO₂, at the polar bulk's lattice, between Pt(001) electrodes, with Al in place of all the outermost cations at the top face", "what_changes": "the film", "about": "These values are gathered from the members' own records, and the series may have further members that aren't given here. A pair of members is compared in the methods that have both. The methods disagree on it if two put it in opposite orders, each by more than any stated margin, and it's otherwise too close to tell if one is within that margin. Signs are counted likewise. A percentage is null where the mean size is within the margin. Agreement between methods doesn't show that they're right.", "quantities": [{"quantity": "the electron barrier at the top electrode, with the polarisation pointing towards it, with HSE06's band edges, in eV", "methods_and_checks": ["Each is a shorted, periodic stack at 0 K, relaxed in r²SCAN+rVV10 in VASP from one domain, with interfaces that the learned potential PET-MAD proposed. The other methods are single points on that structure. The electrodes are strained onto the film, by amounts and in cells that can differ between members. An alloy is one ordered arrangement. A stack with an electrode of pure Fe, Co or Ni has collinear spin, and any other has no spin, even if it's magnetic. A barrier is the distance from the Fermi level to the film's band edge, extrapolated to its outermost cations along the straight line of the electrostatic potential at its middle's atoms, whose slope is the field. In a polar (001) fluorite that line is fitted with a tail from each face, which falls to 31% a plane, so its field is the one that the middle would have without the faces' distortions. The values with HSE06's edges are r²SCAN+rVV10's, moved by HSE06's shift of the edge in the film's bulk, so for one bulk their changes are r²SCAN+rVV10's own. These ideal interfaces miss our marks against measured ones, which are rough, oxidised and full of defects. Our 52 barriers with HSE06's edges are a mean of 0.6 eV (28%) off, counting three that we couldn't calculate as wholly wrong, and their changes between electrodes 0.47 eV (94%), with 71% of signs right. In GaN the Fermi level always came out too near the valence band, by up to 1.2 eV. In our own tests, HSE06 in the whole stack differed from its edges alone by a mean of 0.15 eV, and by up to 0.7 (25%). An electrode twice as thick moved two stacks' barriers by up to 0.07 eV (3%), and Quantum ESPRESSO matched VASP's PBEsol barriers to a mean of 0.01 eV (under 1%). Faces of nearly the same energy can have very different barriers, and the search can miss a lower one. Between HfO₂, Hf₀.₅Zr₀.₅O₂ and ZrO₂ on one electrode, beyond the usual shift between those films, 30% of the barriers differed by over 0.25 eV (14% of their mean), and the worst by 2.5 eV, which can reverse the change on switching. So such a difference may come from the face that was found, and not from the film or electrode."]}, {"quantity": "the electron barrier at the top electrode, with the polarisation pointing towards it, in eV", "methods_and_checks": ["Each is a shorted, periodic stack at 0 K, relaxed in r²SCAN+rVV10 in VASP from one domain, with interfaces that the learned potential PET-MAD proposed. The other methods are single points on that structure. The electrodes are strained onto the film, by amounts and in cells that can differ between members. An alloy is one ordered arrangement. A stack with an electrode of pure Fe, Co or Ni has collinear spin, and any other has no spin, even if it's magnetic. A barrier is the distance from the Fermi level to the film's band edge, extrapolated to its outermost cations along the straight line of the electrostatic potential at its middle's atoms, whose slope is the field. In a polar (001) fluorite that line is fitted with a tail from each face, which falls to 31% a plane, so its field is the one that the middle would have without the faces' distortions. These ideal interfaces miss our marks against measured ones, which are rough, oxidised and full of defects. Our 52 barriers with HSE06's edges are a mean of 0.6 eV (28%) off, counting three that we couldn't calculate as wholly wrong, and their changes between electrodes 0.47 eV (94%), with 71% of signs right. In GaN the Fermi level always came out too near the valence band, by up to 1.2 eV. In our own tests, HSE06 in the whole stack differed from its edges alone by a mean of 0.15 eV, and by up to 0.7 (25%). An electrode twice as thick moved two stacks' barriers by up to 0.07 eV (3%), and Quantum ESPRESSO matched VASP's PBEsol barriers to a mean of 0.01 eV (under 1%). Faces of nearly the same energy can have very different barriers, and the search can miss a lower one. Between HfO₂, Hf₀.₅Zr₀.₅O₂ and ZrO₂ on one electrode, beyond the usual shift between those films, 30% of the barriers differed by over 0.25 eV (14% of their mean), and the worst by 2.5 eV, which can reverse the change on switching. So such a difference may come from the face that was found, and not from the film or electrode."], "members": [{"member": "BaTiO₃", "note": "Its cell has 16 Å², with an electrode strained by up to 1%. Polarised downwards: Its polarisation reversed. It has doubts on the k-mesh. ", "r²SCAN+rVV10": -0.24, "PBEsol": -0.25, "LDA": -0.25, "RPBE": -0.24, "TASK": -0.23}, {"member": "PbTiO₃", "note": "Its cell has 15 Å², with an electrode strained by up to 1%. Polarised downwards: Its polarisation reversed. The film is reconstructed at both faces, which can move a barrier by several tenths of an eV. It has doubts on the k-mesh and a band edge that may pin a lower method. ", "r²SCAN+rVV10": -0.13, "PBEsol": -0.16, "LDA": -0.17, "RPBE": -0.16, "TASK": -0.1}], "agreement": {"margin": 0.05, "all methods": {"on_each_member's_sign": {"agree": 2, "disagree": 0}, "on_each_pair's_order": {"agree": 1, "disagree": 0}}, "PBEsol against r²SCAN+rVV10": {"on_each_member's_sign": {"agree": 2, "disagree": 0}, "on_each_pair's_order": {"agree": 1, "disagree": 0}, "mean_difference": -0.02, "mean_absolute_difference_as_percent_of_the_mean_size": 10.8, "mean_absolute_difference_in_changes_between_members_as_percent_of_their_mean_size": 18.2}, "LDA against r²SCAN+rVV10": {"on_each_member's_sign": {"agree": 2, "disagree": 0}, "on_each_pair's_order": {"agree": 1, "disagree": 0}, "mean_difference": -0.025, "mean_absolute_difference_as_percent_of_the_mean_size": 13.5, "mean_absolute_difference_in_changes_between_members_as_percent_of_their_mean_size": 27.3}, "RPBE against r²SCAN+rVV10": {"on_each_member's_sign": {"agree": 2, "disagree": 0}, "on_each_pair's_order": {"agree": 1, "disagree": 0}, "mean_difference": -0.015, "mean_absolute_difference_as_percent_of_the_mean_size": 8.1, "mean_absolute_difference_in_changes_between_members_as_percent_of_their_mean_size": 27.3}, "TASK against r²SCAN+rVV10": {"on_each_member's_sign": {"agree": 2, "disagree": 0}, "on_each_pair's_order": {"agree": 1, "disagree": 0}, "mean_difference": 0.02, "mean_absolute_difference_as_percent_of_the_mean_size": 10.8, "mean_absolute_difference_in_changes_between_members_as_percent_of_their_mean_size": 18.2}}}, {"quantity": "the upward polarisation in the film's middle, as a share of the bulk's at the same strain, after relaxing from the upward state", "methods_and_checks": ["Each is a shorted, periodic stack at 0 K, relaxed in r²SCAN+rVV10 in VASP from one domain, with interfaces that the learned potential PET-MAD proposed. The other methods are single points on that structure. The electrodes are strained onto the film, by amounts and in cells that can differ between members. An alloy is one ordered arrangement. A stack with an electrode of pure Fe, Co or Ni has collinear spin, and any other has no spin, even if it's magnetic. The barriers' changes on switching also miss our mark. Eight are a mean of 0.7 eV (130%) from measured ones, which is worse than guessing no change. SrRuO₃'s screening length on BaTiO₃ is 2.1 and 3.4 times two measured ones. An electrode twice as thick moved two stacks' changes by 0.05 eV (14 and 10%). Faces of nearly the same energy can have very different barriers, and the search can miss a lower one. Between HfO₂, Hf₀.₅Zr₀.₅O₂ and ZrO₂ on one electrode, beyond the usual shift between those films, 30% of the barriers differed by over 0.25 eV (14% of their mean), and the worst by 2.5 eV, which can reverse the change on switching. So such a difference may come from the face that was found, and not from the film or electrode."], "members": [{"member": "BaTiO₃", "note": "Its cell has 16 Å², with an electrode strained by up to 1%. Polarised downwards: Its polarisation reversed. It has doubts on the k-mesh. ", "r²SCAN+rVV10": 0.81}, {"member": "PbTiO₃", "note": "Its cell has 15 Å², with an electrode strained by up to 1%. Polarised downwards: Its polarisation reversed. The film is reconstructed at both faces, which can move a barrier by several tenths of an eV. It has doubts on the k-mesh and a band edge that may pin a lower method. ", "r²SCAN+rVV10": 0.86}]}, {"quantity": "the downward polarisation in the film's middle, as a share of the bulk's at the same strain, after relaxing from the downward state", "methods_and_checks": ["Each is a shorted, periodic stack at 0 K, relaxed in r²SCAN+rVV10 in VASP from one domain, with interfaces that the learned potential PET-MAD proposed. The other methods are single points on that structure. The electrodes are strained onto the film, by amounts and in cells that can differ between members. An alloy is one ordered arrangement. A stack with an electrode of pure Fe, Co or Ni has collinear spin, and any other has no spin, even if it's magnetic. The barriers' changes on switching also miss our mark. Eight are a mean of 0.7 eV (130%) from measured ones, which is worse than guessing no change. SrRuO₃'s screening length on BaTiO₃ is 2.1 and 3.4 times two measured ones. An electrode twice as thick moved two stacks' changes by 0.05 eV (14 and 10%). Faces of nearly the same energy can have very different barriers, and the search can miss a lower one. Between HfO₂, Hf₀.₅Zr₀.₅O₂ and ZrO₂ on one electrode, beyond the usual shift between those films, 30% of the barriers differed by over 0.25 eV (14% of their mean), and the worst by 2.5 eV, which can reverse the change on switching. So such a difference may come from the face that was found, and not from the film or electrode."], "members": [{"member": "BaTiO₃", "note": "Its cell has 16 Å², with an electrode strained by up to 1%. Polarised downwards: Its polarisation reversed. It has doubts on the k-mesh. ", "r²SCAN+rVV10": -0.8}, {"member": "PbTiO₃", "note": "Its cell has 15 Å², with an electrode strained by up to 1%. Polarised downwards: Its polarisation reversed. The film is reconstructed at both faces, which can move a barrier by several tenths of an eV. It has doubts on the k-mesh and a band edge that may pin a lower method. ", "r²SCAN+rVV10": -0.84}]}]}